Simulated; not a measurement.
{"formula": "LaGdCu2O2Te2", "space_group": "P4mm", "property": "magnetocrystalline anisotropy and orbital moments", "method": {"name": "r²SCAN with spin–orbit coupling, in the projected form, by second variation, and then self-consistently", "program": "dft", "known_error": "On insulators of Gd and Eu in our tests, the results that passed our checks missed the measured anisotropy by up to 0.4 meV for each such atom. r²SCAN has no unique form for spins that can tilt. On 60 random magnets with small cells, in the DFT code but with older PAW data and coarser k-meshes, the spin–orbit part in its multicollinear form, which we trust less, differed from the projected form's by a median of 21%, and had the other sign for 6."}, "notes": ["In the calculated order, spins are opposed in all of the Gd–Gd pairs at 4.10 Å and in none at 5.80 Å. The real crystal's pattern can be another.", "A half-filled f shell has next to no orbital moment, so its own anisotropy is small. In our tests on gadolinium and on compounds of it and of europium, the results that passed our checks missed the measured anisotropy by up to 0.4 meV for each such atom in insulators, in r²SCAN, and by up to 1.8 in metals, in PBEsol.", "The anisotropy is for 0 K, and includes the dipolar energy. We haven't tested the orbital moments against measurements.", "The remaining notes are on the crystal's structure and ground state.", "The gap in r²SCAN is typically 20 to 30% too narrow, by our tests.", "With spin–orbit coupling a gap in r²SCAN is usually too narrow, so it needn't be nearer the real one than the gap without.", "r²SCAN can choose the wrong magnetic order, or give one to a crystal that really has none."], "structure": {"cell": {"a": 4.099, "c": 9.388}, "sites": [["La", "1a", 0, 0, 0], ["Gd", "1b", 0.5, 0.5, 0.2443], ["Cu", "2c", 0.5, 0, 0.6214], ["O", "2c", 0.5, 0, 0.1308], ["Te", "1a", 0, 0, 0.4431], ["Te", "1b", 0.5, 0.5, 0.7991]], "relaxed_in": "r²SCAN", "starting_structure": "a calculated one from the Open Quantum Materials Database"}, "values": {"anisotropy_constant_MJ_per_m3": 0.13, "anisotropy_energy_meV_per_magnetic_atom": 0.13, "easy_axis": "c", "direction_is_clear_of_the_known_error": false, "orbital_moments_μB": {"spins along c": {"Gd": 0.021}, "spins along [110]": {"Gd": 0.019}}}, "ground_state": {"method": "r²SCAN", "program": "dft", "energy_above_hull_meV_per_atom": 29, "magnetic_order": "antiferromagnetic"}, "notes_on_the_results": {"notes": ["Spin–orbit coupling is added to the collinear state by second variation, and then self-consistently. In r²SCAN the spin moments within atomic spheres are Gd ±6.86 μB. Without spin–orbit coupling, and on a rough k-mesh, the gap is about 1.5 eV. With the coupling, the narrowest in the self-consistent runs is 1.23 eV.", "The easy axis comes out as c. Spins at right angles to it, along [110], cost 0.126 meV per magnetic atom more, so K = 0.128 MJ/m³, to within about 0.002 from the k-points and their smearing. K is less than semilocal functionals can miss by for half-filled f shells, so which direction is easier isn't settled.", "In meV per magnetic atom, the energy along [110] less that along c is made of +0.055 from spin–orbit coupling in second variation, −0.004 from making it self-consistent and +0.075 from the dipolar fields between the atoms (without a sample's shape). Half the change in each element's spin–orbit energy is La +0.004, Gd +0.003, Cu +0.000, O +0.009, Te −0.003. That splits what two elements cause together equally between them, and would add up to the first part if second order were exact. Here the shares add up to +0.013, which is far from it, so they are at best a rough guide to which element causes the anisotropy.", "Orbital moments are means over a site's atoms, projected on orthogonalised (Löwdin) atomic orbitals, in second variation, and positive where parallel to the atom's spin.", "The dipolar part is summed over the spin density of the run without spin–orbit coupling. It leaves out each atom's field on itself, taking an atom to be all the points that lie nearest to it. With touching spheres as the atoms, it would be +0.077 meV per magnetic atom, in place of +0.075.", "In its projected form, r²SCAN sees the spin density only along the direction that is being tested, so a tilt of the spins away from that direction has no exchange field.", "The finest k-mesh has 256 points, with a smearing of 0.05 eV. The directions are compared by their free energies at that smearing. The PAW data and the cutoff, of 594 eV, are the defaults of the DFT code."]}, "run_times": {"this_property": ["r²SCAN single point (16 atoms, 32 k-points, spin-polarised): 9 s on 16 vCPUs (Intel Xeon).", "NumPy and SciPy, dipolar sum over the spin density: 4 s on 16 vCPUs (Intel Xeon).", "r²SCAN single point with force-theorem magnetic anisotropy, continued from the converged state, 2 runs (16 atoms, 32 k-points, spin-polarised): 27 s and 70 s (256-point k-mesh for the non-self-consistent bands) on 16 vCPUs (Intel Xeon).", "r²SCAN+SOC single point, 2 runs (16 atoms, 256 k-points, non-collinear): 85 s to 2.2 min each on 16 vCPUs (Intel Xeon).", "Together these used 87 vCPU-minutes."]}}